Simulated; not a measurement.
{"material": "amorphous Hf₆₈Al₂₀Zr₁₂ oxynitride with 28% N", "family": "amorphous high-κ oxides", "design": {"base": "Hf", "second": "Zr", "second_percent": 12, "third": "Al", "third_percent": 20, "fourth": null, "fourth_percent": 0, "nitrogen": 28}, "nominal_atomic_percent": {"Al": 7.5, "Hf": 25.5, "N": 17.5, "O": 45.0, "Zr": 4.5}, "method": "One cell of this glass, which learned potentials quenched from the melt and DFT then relaxed. One cell's values scatter about the glass's. Springs kept the hot anions from pairing. So fast a quench leaves more disorder than a real glass has, and the composition may really crystallise or unmix. VASP then calculated the cells in r²SCAN+rVV10 at one k-point, without spin. A cell counts as relaxed if no force is over 0.15 eV/Å. A learned potential proposes how the ions follow a strain or a field, and directions in which it slides are pinned. That can leave one cell's modulus a fifth too high. The moduli are Voigt's averages, an upper bound. Neighbours are counted within 1.32 times the cation's usual distance to its three nearest anions, and their means are over the cations. The mean bond length averages each kind of bond's median. The formation energy is from the elements' crystals and molecules, whose runs had their own cutoff and k-meshes, with no correction. The electrons' responses are plain r²SCAN's. The spectrum is of independent electrons on a finer mesh, with the empty bands raised by HSE06's shift. Tauc's line is fitted where α is 30,000 to 200,000 per cm, and no gap is given where it ends well below the cells' lowest transitions. The index is at 633 nm, from ε∞ in a finite field, with that spectrum's dispersion.", "check_against_measurements": {"summary": "Against measurements on dense films and bulk glasses of oxides and oxynitrides, this method's mean error, and its root-mean-square error in a change, were: density 1% low and 5% (45 cases); Young's modulus 18% low and 21% (29 cases); index 1% high and 3% (34 cases); dielectric constant κ 3% low and 37% (76 cases); Tauc gap 13% low and 23% (31 cases, and 1 with no value). Over amorphous materials of all sorts, they were 1% high and 2% for 50 bond lengths, and 1% high and 13% for 53 coordination numbers. No formation energy or thermal conductivity was compared.", "properties": {"density": {"bar": "met", "least_change_taken_as_resolved": "12%"}, "Young's modulus": {"bar": "missed, with an error in a change of 21% (23% among films), against a bar of 11% and 64% for predicting no change", "least_change_taken_as_resolved": "26%"}, "refractive index": {"bar": "missed, with an error in a change of 4.1% among films, against a bar of 3.5% and 19% for predicting no change", "least_change_taken_as_resolved": "7%"}, "dielectric constant κ": {"bar": "missed, with an error in a change of 37% (45% among films), against a bar of 15% and 90% for predicting no change", "least_change_taken_as_resolved": "57%"}, "Tauc gap": {"bar": "missed, with an error in a change of 23%, against a bar of 9% and 39% for predicting no change", "least_change_taken_as_resolved": "26%"}, "mean bond length": {"bar": "missed, with an error in a change of 2.7% among films, against a bar of 2% and 22% for predicting no change", "least_change_taken_as_resolved": "4%"}, "mean coordination number": {"bar": "missed, with an error in a change of 13% (15% among films), against a bar of 10% and 69% for predicting no change", "least_change_taken_as_resolved": "17%"}}}, "atoms_in_the_cell": {"Al": 7, "Hf": 25, "N": 17, "O": 45, "Zr": 5}, "density_g_per_cm3": 8.099, "youngs_modulus_gpa": 145.615, "mean_coordination": 5.649, "mean_bond_length_angstrom": 2.071, "formation_energy_ev_per_atom": -3.042, "static_dielectric_constant": 20.958, "refractive_index": 2.234, "tauc_gap_ev": 3.919, "bulk_modulus_gpa": 145.815, "shear_modulus_gpa": 54.596, "electronic_dielectric_constant": 4.761, "hse06_gap_between_levels_at_gamma_ev": 4.129, "failures": [], "structure_from_the_learned_potential": {"cubic_cell_side_angstrom": 10.787, "positions_angstrom": {"Al": [[2.609, 6.731, 5.35], [3.611, 8.594, 10.281], [6.241, 0.951, 5.043], [5.803, 4.885, 9.788], [9.059, 10.42, 8.625], [0.491, 1.006, 1.561], [3.444, 5.686, 2.803]], "Hf": [[7.205, 8.115, 10.344], [2.951, 4.37, 8.264], [7.842, 7.888, 2.56], [8.872, 10.28, 5.099], [8.621, 0.166, 0.985], [0.955, 4.264, 3.711], [0.195, 3.563, 9.855], [2.178, 8.746, 2.633], [9.932, 4.587, 6.399], [3.443, 0.866, 3.098], [9.061, 2.701, 3.744], [6.251, 10.698, 8.084], [3.505, 1.21, 8.642], [5.725, 2.986, 2.356], [4.972, 8.762, 4.169], [1.019, 6.469, 0.678], [6.975, 5.687, 4.585], [8.353, 7.822, 7.31], [5.461, 10.749, 0.824], [6.24, 3.575, 6.938], [2.749, 9.539, 6.402], [7.181, 2.316, 10.126], [8.58, 4.764, 1.192], [5.044, 7.166, 7.644], [10.535, 7.45, 4.27]], "N": [[10.507, 3.064, 5.05], [2.045, 4.975, 1.86], [5.022, 1.943, 4.137], [5.409, 1.151, 9.576], [1.521, 5.223, 9.539], [7.971, 6.735, 0.906], [0.428, 5.725, 5.052], [7.299, 9.486, 1.253], [6.196, 7.258, 3.565], [4.187, 1.877, 1.398], [4.085, 7.907, 5.959], [2.223, 2.617, 9.357], [0.544, 7.591, 2.383], [0.703, 7.934, 10.032], [4.424, 9.921, 2.367], [7.944, 0.414, 9.765], [10.338, 3.3, 7.917]], "O": [[9.73, 1.286, 2.418], [9.171, 9.233, 3.409], [2.878, 10.26, 9.912], [1.016, 2.5, 0.842], [7.467, 3.979, 3.105], [4.951, 5.127, 7.822], [6.626, 4.04, 0.493], [5.296, 9.086, 10.446], [2.208, 0.651, 7.111], [3.297, 10.265, 4.632], [1.649, 10.78, 2.393], [10.004, 4.149, 2.606], [3.574, 7.594, 8.881], [2.401, 6.03, 7.031], [2.959, 5.113, 4.472], [6.495, 8.601, 8.148], [6.534, 1.513, 6.738], [3.414, 7.326, 3.455], [8.732, 6.448, 3.845], [4.418, 10.347, 7.47], [8.003, 4.165, 5.88], [9.788, 6.372, 7.63], [6.93, 3.807, 8.788], [4.162, 4.361, 10.099], [4.328, 2.727, 7.252], [7.869, 1.215, 4.422], [8.89, 8.668, 9.167], [5.434, 4.443, 5.272], [2.829, 7.88, 0.899], [2.04, 3.378, 6.534], [6.237, 6.537, 9.548], [9.454, 8.401, 5.811], [10.555, 10.656, 0.37], [1.298, 8.848, 7.65], [1.568, 8.282, 4.946], [8.185, 10.168, 7.12], [6.38, 9.981, 5.007], [6.969, 1.473, 1.338], [9.025, 3.005, 10.764], [10.494, 0.392, 5.533], [10.591, 0.355, 8.379], [10.228, 5.241, 0.178], [4.69, 4.608, 2.304], [6.974, 6.649, 6.425], [2.311, 2.574, 3.815]], "Zr": [[0.526, 1.816, 6.773], [0.94, 9.815, 9.516], [2.924, 3.414, 0.634], [3.617, 3.288, 5.246], [0.951, 6.879, 8.315]]}}, "structure_relaxed_by_dft": {"cubic_cell_side_angstrom": 10.754, "positions_angstrom": {"Al": [[2.583, 6.685, 5.317], [3.559, 8.559, 10.236], [6.183, 0.937, 5.053], [5.836, 4.821, 9.839], [9.01, 10.372, 8.624], [0.448, 1.066, 1.604], [3.478, 5.677, 2.789]], "Hf": [[7.168, 8.093, 10.255], [2.963, 4.376, 8.246], [7.802, 7.839, 2.508], [8.779, 10.311, 5.016], [8.592, 0.018, 1.302], [1.006, 4.229, 3.672], [0.225, 3.576, 9.857], [2.186, 8.777, 2.653], [9.958, 4.604, 6.405], [3.413, 0.86, 3.072], [9.02, 2.776, 3.86], [6.236, 10.643, 8.103], [3.503, 1.221, 8.602], [5.74, 2.934, 2.372], [4.959, 8.702, 4.134], [1.013, 6.497, 0.712], [6.96, 5.643, 4.567], [8.345, 7.844, 7.212], [5.427, 10.678, 0.776], [6.253, 3.542, 6.947], [2.749, 9.506, 6.384], [7.242, 2.227, 10.14], [8.568, 4.731, 1.21], [5.027, 7.114, 7.633], [10.541, 7.381, 4.263]], "N": [[10.548, 3.091, 5.087], [2.054, 4.993, 1.854], [4.965, 1.901, 4.137], [5.393, 1.187, 9.534], [1.533, 5.252, 9.513], [7.949, 6.688, 0.868], [0.541, 5.713, 5.006], [7.134, 9.353, 1.219], [6.165, 7.183, 3.521], [4.21, 1.846, 1.393], [4.089, 7.863, 5.93], [2.209, 2.619, 9.344], [0.499, 7.65, 2.379], [0.709, 7.971, 10.032], [4.354, 9.855, 2.313], [7.854, 0.272, 9.805], [10.315, 3.327, 7.918]], "O": [[9.701, 1.374, 2.506], [8.971, 9.53, 3.112], [2.858, 10.246, 9.911], [1.049, 2.525, 0.89], [7.442, 4.004, 3.097], [4.937, 5.09, 7.729], [6.62, 3.96, 0.536], [5.245, 9.083, 10.279], [2.222, 0.676, 7.03], [3.254, 10.152, 4.553], [1.609, 0.027, 2.399], [9.984, 4.143, 2.65], [3.49, 7.544, 8.834], [2.404, 6.011, 7.002], [3.014, 5.085, 4.447], [6.498, 8.524, 8.086], [6.528, 1.483, 6.737], [3.384, 7.306, 3.461], [8.72, 6.432, 3.802], [4.398, 10.286, 7.469], [8.054, 4.084, 5.809], [9.847, 6.451, 7.491], [6.925, 3.764, 8.803], [4.173, 4.335, 10.05], [4.345, 2.701, 7.245], [7.772, 1.269, 4.375], [8.889, 8.597, 9.083], [5.473, 4.369, 5.241], [2.825, 7.851, 0.923], [2.063, 3.381, 6.525], [6.147, 6.494, 9.544], [9.278, 8.398, 5.559], [10.459, 10.668, 0.434], [1.287, 8.9, 7.654], [1.542, 8.27, 4.964], [8.178, 10.123, 7.078], [6.375, 9.938, 4.971], [6.974, 1.399, 1.384], [9.045, 3.011, 10.73], [10.388, 0.444, 5.503], [10.525, 0.394, 8.374], [10.228, 5.238, 0.226], [4.652, 4.531, 2.251], [6.992, 6.561, 6.423], [2.317, 2.556, 3.796]], "Zr": [[0.522, 1.819, 6.776], [0.912, 9.859, 9.55], [2.968, 3.412, 0.669], [3.634, 3.269, 5.243], [1.025, 6.922, 8.315]]}}, "run_times": ["melt and quench on the learned potential PET-MAD-S 1.6 (with VASP's single points, to correct its pressure), 6 runs (99 to 101 atoms): 3,632 to 4,183 s each on 4 vCPUs (Intel Xeon).", "r²SCAN+rVV10 relaxation in VASP, 6 runs (99 to 101 atoms): 488 to 1,072 s each on 16 vCPUs (AMD EPYC).", "r²SCAN response to a field in VASP, 4 runs (99 to 101 atoms): 995 to 2,049 s each on 16 vCPUs (AMD EPYC, Intel Xeon).", "r²SCAN+rVV10 force constants in VASP, 4 runs (99 to 101 atoms): 486 to 702 s each on 16 vCPUs (AMD EPYC, Intel Xeon).", "r²SCAN+rVV10 elastic constants in VASP, 6 runs (99 to 101 atoms): 633 to 1,737 s each on 16 vCPUs (AMD EPYC, Intel Xeon).", "HSE06 levels in VASP, 4 runs (99 to 101 atoms): 155 to 242 s each on 16 vCPUs (AMD EPYC, Intel Xeon).", "r²SCAN optical spectrum in VASP, 4 runs (99 to 101 atoms): 460 to 571 s each on 16 vCPUs (AMD EPYC, Intel Xeon)."]}